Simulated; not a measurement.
{"material": "amorphous In₅₉Zn₄₁ oxide", "nominal_atomic_percent": {"In": 25.71, "O": 56.43, "Zn": 17.86}, "how_its_cells_were_made": "The learned potential PET-MAD-S 1.6 cooled 6 melts of about 101 atoms (starting temperature 2900 to 3500 K) at 64 to 200 K/ps, with its pressure corrected to DFT's, to 45% of their starting temperature, and then to 300 K in a few ps. VASP, in r²SCAN+rVV10 without spin, then relaxed each glass's atoms and volume at 0 K. Springs kept the hot anions from pairing. So fast a quench leaves more disorder than a real glass has, and the composition may really crystallise or unmix.", "cell": "Number 1 of 6. One cell's values scatter about the glass's.", "atoms_in_the_cell": {"In": 26, "O": 57, "Zn": 18}, "structure": {"method": "A learned potential's quench, last relaxed in r²SCAN+rVV10 by our DFT code.", "cubic_cell_side_angstrom": 10.919, "positions_angstrom": {"In": [[0.26, 1.4, 7.25], [10.51, 7.79, 3.55], [0.15, 5.3, 6.24], [4.88, 6.69, 10.64], [8.56, 3.55, 7.48], [4.96, 8.39, 7.73], [4.46, 3.05, 0.47], [10.65, 5.2, 9.54], [3.98, 0.68, 6.71], [10.48, 2.42, 10.84], [2.0, 8.94, 6.73], [3.06, 3.51, 5.71], [2.47, 8.28, 2.07], [1.93, 5.23, 1.49], [5.07, 10.58, 1.57], [7.84, 7.5, 5.3], [7.76, 6.65, 8.39], [7.61, 4.38, 10.66], [7.74, 2.12, 1.95], [7.08, 7.4, 2.25], [2.88, 0.21, 9.94], [7.07, 9.48, 10.51], [1.45, 10.72, 3.99], [5.3, 5.07, 2.91], [4.51, 8.93, 4.54], [7.13, 0.34, 6.93]], "O": [[5.57, 9.94, 6.44], [9.28, 9.5, 10.61], [4.07, 4.58, 7.27], [6.12, 3.09, 2.86], [6.96, 4.56, 8.59], [9.43, 3.44, 9.38], [3.7, 7.72, 6.09], [1.19, 7.06, 7.22], [0.66, 9.45, 2.47], [0.78, 8.8, 5.02], [9.54, 5.67, 7.68], [5.85, 8.54, 1.02], [6.27, 7.84, 9.35], [0.82, 4.15, 0.17], [3.66, 2.12, 9.62], [0.11, 10.07, 7.65], [8.79, 8.41, 7.51], [3.59, 7.34, 8.96], [7.39, 0.9, 4.91], [8.97, 9.1, 4.55], [1.84, 9.65, 0.03], [8.93, 1.35, 7.25], [7.29, 3.87, 5.77], [8.93, 3.51, 1.05], [0.87, 1.47, 9.4], [9.13, 2.87, 3.6], [4.33, 1.97, 4.94], [10.37, 3.28, 6.32], [10.77, 0.6, 5.23], [3.59, 9.88, 2.85], [9.62, 6.22, 4.85], [6.48, 8.69, 3.93], [2.94, 6.89, 0.57], [7.51, 10.79, 8.97], [7.12, 0.11, 1.95], [2.3, 2.01, 7.0], [3.86, 1.33, 1.44], [7.11, 5.97, 3.81], [6.26, 5.73, 1.09], [1.65, 1.85, 3.51], [6.44, 6.89, 6.71], [4.0, 7.16, 3.26], [4.52, 4.83, 4.77], [6.49, 2.53, 10.9], [5.64, 1.74, 7.67], [1.12, 6.69, 2.63], [2.97, 10.33, 5.38], [1.32, 4.6, 8.25], [4.48, 4.69, 10.12], [3.26, 10.07, 8.11], [9.08, 7.68, 2.01], [3.51, 4.06, 2.12], [10.31, 1.05, 1.44], [5.08, 10.6, 10.37], [0.24, 7.25, 9.89], [1.77, 4.97, 5.04], [8.68, 6.18, 10.26]], "Zn": [[9.38, 10.1, 8.73], [8.49, 4.62, 4.22], [5.76, 5.13, 6.21], [2.77, 5.88, 7.98], [10.81, 2.19, 3.01], [7.62, 10.28, 3.71], [2.14, 3.02, 8.86], [2.04, 7.95, 10.0], [10.89, 10.21, 0.82], [10.15, 9.75, 5.9], [6.02, 1.2, 9.56], [5.15, 3.65, 8.55], [10.51, 7.72, 8.03], [9.7, 7.62, 0.23], [3.11, 6.3, 4.74], [6.21, 2.53, 4.74], [9.21, 1.81, 5.21], [3.51, 2.16, 3.12]]}}, "density": {"method": "The volume that VASP's r²SCAN+rVV10 gave after the learned potential's quench.", "known_error": "It was 4% from the measured density (root mean square) in 45 oxide glasses and dense films.", "g_per_cm3": 6.47}, "thermal_conductivity": {"method": "Calculated by the harmonic theory of Allen and Feldman, in r²SCAN+rVV10 without spin, by our plane-wave PAW DFT code. That relaxed the cell's atoms again at its volume, to 0.003 eV/Å, and found its force constants by perturbation theory, at 500 eV and Γ. They were interpolated to 4×4×4 wavevectors, with the long-ranged forces of the Born charges. A mode's diffusivity sums its couplings to the others by the heat flux, and we gave that sum's delta function a Gaussian's standard deviation of 0.95 meV, which is four spacings of the lower half of the modes. The modes have Bose–Einstein statistics, and the structure is frozen at every temperature. Anharmonicity, the long free paths of sound waves, any electrons' heat and a film's interfaces are left out.", "known_error": "It usually reads low, and it failed its check on films. For about 55 bulk oxide glasses at room temperature, it gave a median 0.8 of the measured value, and 0.65 to 1.1 for eight in ten. About a quarter of those were measured as diffusivities, which we multiplied by our own heat capacities. For 19 oxide and nitride films the median was 0.8 too, but that range was 0.5 to 1.6, and it predicted the changes between one laboratory's films no better than assuming none. In–Zn and In–Ga–Zn oxides read 0.45 to 0.75, and no oxide of Hf or Zr could be checked. Other temperatures are nearly unchecked, and the cold values can be much lower still, as Si₃N₄'s was at 100 K.", "at_300_k_w_per_m_k": 0.785, "along_x_y_and_z_at_300_k_w_per_m_k": [0.795, 0.741, 0.82], "by_temperature_w_per_m_k": {"100 K": 0.453, "150 K": 0.589, "200 K": 0.681, "250 K": 0.743, "300 K": 0.785, "400 K": 0.835, "500 K": 0.861, "600 K": 0.877}}, "dielectric_response": {"method": "Perturbation theory in r²SCAN+rVV10 by our DFT code, on a shifted 2×2×2 mesh, with the ions' part from the harmonic modes at Γ. One soft mode can dominate that part in a cell.", "known_error": "These weren't themselves checked against measurements. In 356 oxide cells both constants were a median 2% above those of a method in VASP, whose static constant erred by about 25% against measured oxides. That one was 1.6 to 1.8 times too high for five of nine films with much La or Zr, and only 0.4 to 0.6 of the four highest measured constants, those of Nb₂O₅, SrTa₂O₆, LaLuO₃ and a bismuth borate.", "electronic_dielectric_constant": 4.55, "static_dielectric_constant": 16.2, "mean_born_charges_e": {"In": 3.22, "O": -2.14, "Zn": 2.13}}, "notes_on_the_results": {"remarks": ["1 of the 6 melts showed Bragg peaks at first, and ended amorphous only when cooled again, faster."]}, "run_times": ["r²SCAN+rVV10 relaxation, perturbation theory with a field and Allen–Feldman sums in our DFT code (101 atoms): 650 s on 16 vCPUs (AMD EPYC)."]}